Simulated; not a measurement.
{"material": "amorphous SiO₂/largely crystalline HfO₂ with an oxide layer of 50% Po and 50% Zr", "family": "dipole layers between amorphous silica and largely crystalline hafnia", "design": {"dopant": "Zr", "codopant": "Po", "share": 50}, "added_cations_1e14_per_cm2": {"Po": 3.63, "Zr": 3.63}, "method": "Learned potentials made this structure. NEP89 quenched the two films, and PET-MAD relaxed them, and then, with every mass set to 25 u, melted the middle of the stack at 5000 K, held it at 3200 K for 4.5 ps, cooled it to 1400 K in 9 ps and then to 100 K, and relaxed it. r²SCAN at 500 eV (PAW, Γ point, dipole correction) then relaxed it for up to 12 steps, towards 0.12 eV/Å. Atoms tagged 0 stayed where the potentials put them, and those tagged 2 moved as one body. The undoped stacks' and crystalline oxides' values were calculated beforehand in the DFT code, with the same PAW files. A threshold shift is the vacuum step of a blank, which is the same stack with a layer of HfO₂, less this stack's.", "check_against_measurements": "This method missed its check: for six elements, differences between mean shifts were 0.32 V off, where 0.25 was allowed and predicting no change gives 0.44. That supports a large change's direction, and not its size. The other quantities are unchecked. No measured shift was compared for Po. No measured shift was compared for Zr.", "limits": "There is no silicon channel, gate metal or fixed charge, and the layer was put at the interface by hand. The potentials have no explicit long-range electrostatics. PET-MAD's energies favour large dipoles more than r²SCAN's do, so it probably exaggerates differences between layers. The slab's free faces can set its gap. The melt's height is fixed by an assumed volume for each oxide, which the added thickness mostly repeats.", "note": "This is one small glass. Its step scatters from glass to glass by 0.6 to 1.2 V, depending on the layer, so only the mean of many is a prediction. A state's shares are as the DFT code divides it among the atoms, and another division would give other shares.", "zero_of_the_shifts": "The blank only adds HfO₂ to HfO₂, which should shift nothing, yet its vacuum step lies 0.26 ± 0.05 V from that of the stack with no layer, for an unknown cause. So the zero of these shifts is unsure by about that much, and those from the blank were mostly more negative than the measured ones.", "threshold_shift_of_all_cells_V": {"mean": -0.656, "standard_error": 0.065, "cells": 125, "mean_from_the_stack_with_no_layer": -0.385}, "r2SCAN": {"vacuum_step_hafnia_less_silica_eV": -0.887, "slab_gap_eV": 3.411, "highest_filled_state_shares": {"O": 0.95, "Si": 0.0, "Hf": 0.05, "Zr": 0.0, "Po": 0.0}, "lowest_empty_state_shares": {"O": 0.46, "Si": 0.01, "Hf": 0.03, "Zr": 0.08, "Po": 0.41}, "threshold_shift_V": -0.953, "largest_force_left_eV_per_angstrom": 0.055, "dopants": {"Po": {"effective_coordination_number": 3.33, "oxygen_bond_angstrom": 2.058, "share_of_its_oxygens_on_Si": 0.29, "share_of_its_oxygens_on_Hf": 0.71}, "Zr": {"effective_coordination_number": 4.94, "oxygen_bond_angstrom": 2.075, "share_of_its_oxygens_on_Si": 0.59, "share_of_its_oxygens_on_Hf": 0.45}}, "Si_O_Si_bridges": 39, "oxygens_on_one_Si": 18, "O_O_bonds": 0}, "structure_from_the_learned_potentials": {"cell_angstrom": [10.5, 10.5, 30.0], "elements": "O Si O Si O O Si Si O Si O Si O O O O Si O O O O Si Si O O O Si O O O O O Si O O O O Si O O O O Si O O Si Si Si O O O Si O O Si O O O O O O Si Si O O O O O Si Si Si Si O Hf O O Hf O O O Hf Hf O O O Hf O Hf O Hf O O Hf O O O O Hf O O O O O Hf Hf O O Hf Hf O O Hf Hf O Hf O O Hf O O O O O O O O Hf O Hf O Hf O O O O O O Hf O O O Hf Hf Hf O O Zr O O Po O Po O O O O O Po O O O Zr O Zr O Po Zr O", "tags": "001110000111110001010111100110010101011101101011111100110110000000000011112222222112121111212222121111112121222222222121111222211122121211112111111111111111111111111111", "positions_angstrom": [[10.264, 2.8, 5.657], [2.263, 7.018, 7.201], [6.774, 5.876, 12.212], [7.207, 1.185, 15.251], [4.024, 9.079, 13.902], [3.798, 2.827, 8.446], [10.419, 5.594, 7.697], [8.931, 3.667, 6.166], [3.517, 6.931, 6.198], [5.367, 5.73, 11.327], [5.108, 1.854, 10.168], [3.58, 2.289, 9.904], [7.886, 3.45, 11.844], [2.607, 1.034, 10.039], [2.628, 7.058, 8.782], [5.298, 7.05, 8.022], [6.586, 6.3, 8.614], [9.113, 1.035, 12.376], [7.691, 7.498, 8.679], [8.469, 5.624, 10.209], [1.378, 5.684, 7.018], [10.313, 10.473, 12.686], [3.647, 3.245, 18.685], [9.454, 2.413, 10.173], [0.684, 10.353, 11.336], [4.754, 1.205, 6.505], [3.985, 2.627, 6.842], [6.389, 1.116, 13.854], [0.692, 0.447, 13.987], [5.816, 10.239, 8.475], [1.142, 0.468, 6.287], [9.76, 5.864, 18.23], [9.658, 3.0, 8.727], [8.769, 1.654, 14.972], [2.437, 2.69, 6.293], [3.914, 2.028, 12.549], [10.167, 6.987, 8.473], [8.175, 5.093, 11.718], [1.633, 6.779, 11.306], [4.716, 4.569, 12.269], [7.506, 3.908, 5.379], [9.9, 8.976, 13.22], [5.891, 0.442, 10.055], [3.308, 9.922, 7.597], [4.566, 4.319, 15.457], [5.055, 7.336, 6.435], [1.737, 10.203, 10.132], [9.01, 7.086, 9.611], [5.923, 5.467, 9.867], [5.341, 10.143, 11.373], [9.546, 7.875, 10.875], [9.428, 2.979, 15.677], [1.452, 8.335, 6.693], [1.031, 9.946, 8.694], [2.804, 7.386, 10.366], [2.94, 3.523, 10.761], [5.306, 8.948, 6.211], [4.222, 6.897, 11.136], [7.397, 0.966, 10.42], [5.923, 6.235, 5.569], [10.247, 4.506, 8.879], [1.723, 9.815, 7.272], [6.281, 4.722, 6.141], [6.855, 5.044, 7.63], [4.933, 3.802, 6.213], [8.547, 2.899, 7.548], [9.44, 5.187, 6.476], [0.447, 2.175, 8.142], [0.943, 2.064, 6.572], [4.836, 10.209, 7.17], [3.421, 3.537, 12.307], [8.377, 1.943, 11.257], [3.02, 2.406, 17.404], [1.62, 6.913, 16.544], [0.568, 6.393, 24.557], [0.562, 8.834, 24.619], [9.317, 2.447, 24.196], [2.313, 6.442, 22.598], [4.063, 6.392, 24.556], [2.314, 1.194, 22.614], [2.313, 7.688, 24.188], [3.022, 0.332, 16.758], [2.188, 7.271, 18.529], [9.314, 9.167, 22.806], [3.5, 1.262, 15.069], [5.816, 2.446, 24.196], [4.105, 10.45, 20.978], [5.811, 1.09, 20.475], [8.607, 4.36, 15.31], [2.511, 6.082, 20.312], [5.811, 6.446, 22.598], [2.555, 10.231, 18.801], [0.567, 5.029, 23.08], [2.314, 3.912, 22.799], [7.565, 8.835, 24.621], [0.565, 3.591, 24.615], [7.357, 5.713, 20.792], [9.314, 7.69, 24.189], [9.139, 2.715, 17.301], [3.7, 7.734, 20.722], [4.655, 9.666, 17.33], [0.991, 0.894, 16.758], [7.517, 10.462, 20.986], [9.262, 5.973, 20.241], [4.064, 10.281, 23.097], [0.623, 10.232, 20.962], [9.317, 6.442, 22.602], [5.307, 5.593, 17.048], [7.566, 10.282, 23.099], [5.816, 3.917, 22.801], [7.566, 1.149, 24.574], [2.315, 2.444, 24.197], [0.564, 10.281, 23.097], [9.318, 3.912, 22.797], [7.568, 5.029, 23.078], [0.568, 1.147, 24.573], [4.063, 8.833, 24.617], [9.269, 9.809, 20.243], [4.066, 1.147, 24.572], [2.592, 4.409, 19.099], [4.232, 5.263, 20.977], [0.47, 3.129, 15.357], [1.724, 7.088, 14.183], [5.816, 9.171, 22.809], [7.568, 3.592, 24.611], [5.815, 1.198, 22.614], [5.814, 7.689, 24.188], [5.066, 3.85, 18.173], [8.534, 6.256, 16.648], [5.883, 8.659, 19.534], [4.064, 5.028, 23.08], [2.314, 9.167, 22.806], [6.6, 2.877, 20.329], [9.316, 1.193, 22.616], [2.045, 4.997, 16.397], [7.563, 6.394, 24.552], [6.576, 5.952, 15.354], [2.277, 0.856, 20.45], [0.633, 5.398, 20.856], [9.24, 7.905, 20.17], [4.064, 3.59, 24.613], [6.846, 9.54, 17.82], [3.82, 8.636, 18.934], [5.624, 6.776, 20.532], [6.618, 2.527, 16.052], [2.752, 8.995, 10.518], [4.68, 0.355, 13.19], [7.335, 7.684, 17.2], [3.881, 2.18, 19.884], [3.746, 7.101, 14.027], [4.752, 6.593, 18.637], [0.23, 3.55, 18.546], [2.482, 4.006, 13.5], [7.183, 10.297, 15.985], [9.375, 5.621, 12.663], [3.808, 7.014, 16.065], [1.873, 9.076, 16.159], [0.032, 9.987, 15.74], [6.454, 1.054, 18.541], [9.034, 3.772, 19.649], [0.884, 2.113, 19.772], [7.197, 3.078, 18.503], [8.756, 10.011, 18.384], [2.476, 3.297, 15.408], [10.203, 7.213, 15.968], [6.445, 4.078, 14.522], [0.095, 7.196, 12.512], [7.174, 4.998, 17.697]]}, "structure_after_r2SCAN": {"cell_angstrom": [10.5, 10.5, 30.0], "elements": "O Si O Si O O Si Si O Si O Si O O O O Si O O O O Si Si O O O Si O O O O O Si O O O O Si O O O O Si O O Si Si Si O O O Si O O Si O O O O O O Si Si O O O O O Si Si Si Si O Hf O O Hf O O O Hf Hf O O O Hf O Hf O Hf O O Hf O O O O Hf O O O O O Hf Hf O O Hf Hf O O Hf Hf O Hf O O Hf O O O O O O O O Hf O Hf O Hf O O O O O O Hf O O O Hf Hf Hf O O Zr O O Po O Po O O O O O Po O O O Zr O Zr O Po Zr O", "tags": "001110000111110001010111100110010101011101101011111100110110000000000011112222222112121111212222121111112121222222222121111222211122121211112111111111111111111111111111", "positions_angstrom": [[10.264, 2.8, 5.657], [2.263, 7.018, 7.201], [6.708, 5.878, 12.198], [6.944, 1.26, 15.208], [3.806, 9.146, 13.837], [3.798, 2.827, 8.446], [10.419, 5.594, 7.697], [8.931, 3.667, 6.166], [3.517, 6.931, 6.198], [5.311, 5.761, 11.3], [5.041, 1.866, 10.198], [3.522, 2.318, 9.903], [7.812, 3.471, 11.811], [2.533, 1.078, 10.066], [2.628, 7.058, 8.782], [5.298, 7.05, 8.022], [6.586, 6.3, 8.614], [9.002, 1.041, 12.341], [7.691, 7.498, 8.679], [8.438, 5.634, 10.196], [1.378, 5.684, 7.018], [10.194, 10.481, 12.653], [3.299, 3.297, 18.615], [9.421, 2.42, 10.17], [0.628, 10.362, 11.343], [4.754, 1.205, 6.505], [3.985, 2.627, 6.842], [6.175, 1.254, 13.78], [0.493, 0.486, 13.985], [5.816, 10.239, 8.475], [1.142, 0.468, 6.287], [9.369, 5.91, 18.174], [9.658, 3.0, 8.727], [8.529, 1.681, 14.973], [2.437, 2.69, 6.293], [3.745, 2.115, 12.514], [10.167, 6.987, 8.473], [8.115, 5.11, 11.704], [1.624, 6.818, 11.327], [4.584, 4.641, 12.247], [7.506, 3.908, 5.379], [9.762, 8.99, 13.174], [5.833, 0.458, 10.051], [3.308, 9.922, 7.597], [4.3, 4.346, 15.367], [5.055, 7.336, 6.435], [1.691, 10.226, 10.141], [9.002, 7.088, 9.596], [5.893, 5.467, 9.857], [5.266, 10.166, 11.367], [9.524, 7.903, 10.843], [9.171, 3.042, 15.65], [1.452, 8.335, 6.693], [1.031, 9.946, 8.694], [2.777, 7.419, 10.361], [2.864, 3.594, 10.686], [5.306, 8.948, 6.211], [4.211, 6.957, 11.1], [7.334, 1.0, 10.38], [5.923, 6.235, 5.569], [10.247, 4.506, 8.879], [1.723, 9.815, 7.272], [6.281, 4.722, 6.141], [6.855, 5.044, 7.63], [4.933, 3.802, 6.213], [8.547, 2.899, 7.548], [9.44, 5.187, 6.476], [0.447, 2.175, 8.142], [0.943, 2.064, 6.572], [4.836, 10.209, 7.17], [3.264, 3.625, 12.253], [8.305, 1.971, 11.224], [2.686, 2.472, 17.32], [1.359, 7.013, 16.51], [0.158, 6.339, 24.427], [0.152, 8.781, 24.488], [8.907, 2.393, 24.066], [1.903, 6.388, 22.468], [3.653, 6.338, 24.425], [1.904, 1.141, 22.484], [1.903, 7.634, 24.057], [2.699, 0.393, 16.686], [1.851, 7.372, 18.49], [8.904, 9.113, 22.675], [3.23, 1.348, 15.014], [5.406, 2.393, 24.066], [3.696, 10.373, 20.763], [5.433, 1.117, 20.357], [8.326, 4.401, 15.234], [2.152, 6.114, 20.218], [5.401, 6.392, 22.467], [2.148, 10.318, 18.684], [0.156, 4.975, 22.95], [1.904, 3.859, 22.669], [7.155, 8.781, 24.49], [0.155, 3.537, 24.485], [6.955, 5.683, 20.68], [8.904, 7.637, 24.058], [8.863, 2.814, 17.26], [3.37, 7.719, 20.703], [4.291, 9.737, 17.312], [0.644, 0.96, 16.711], [7.107, 10.469, 20.865], [8.849, 6.008, 20.192], [3.654, 10.227, 22.966], [0.246, 10.209, 20.829], [8.907, 6.389, 22.471], [4.969, 5.654, 16.986], [7.156, 10.229, 22.968], [5.406, 3.863, 22.671], [7.156, 1.095, 24.443], [1.905, 2.39, 24.066], [0.154, 10.227, 22.967], [8.908, 3.859, 22.667], [7.158, 4.975, 22.948], [0.158, 1.094, 24.443], [3.652, 8.779, 24.486], [8.872, 9.834, 20.158], [3.656, 1.093, 24.442], [2.229, 4.456, 18.99], [3.848, 5.244, 20.848], [0.21, 3.217, 15.315], [1.52, 7.186, 14.132], [5.406, 9.117, 22.679], [7.158, 3.538, 24.481], [5.405, 1.145, 22.484], [5.404, 7.635, 24.057], [4.718, 3.907, 18.109], [8.23, 6.308, 16.56], [5.56, 8.698, 19.451], [3.654, 4.975, 22.95], [1.903, 9.114, 22.675], [6.231, 2.893, 20.251], [8.905, 1.14, 22.485], [1.82, 5.106, 16.308], [7.153, 6.34, 24.421], [6.271, 6.002, 15.26], [1.844, 0.909, 20.338], [0.249, 5.346, 20.676], [8.783, 7.931, 20.064], [3.654, 3.536, 24.482], [6.494, 9.578, 17.737], [3.487, 8.809, 19.024], [5.252, 6.772, 20.436], [6.36, 2.598, 16.006], [2.716, 9.029, 10.522], [4.493, 0.418, 13.133], [7.033, 7.747, 17.081], [3.508, 2.212, 19.804], [3.519, 7.188, 13.985], [4.388, 6.652, 18.557], [-0.13, 3.693, 18.557], [2.278, 4.105, 13.401], [6.831, 10.351, 15.894], [9.308, 5.641, 12.651], [3.574, 7.108, 15.982], [1.558, 9.143, 16.067], [-0.258, 10.062, 15.682], [6.122, 1.106, 18.443], [8.632, 3.83, 19.588], [0.494, 2.202, 19.725], [6.858, 3.145, 18.447], [8.404, 10.058, 18.294], [2.225, 3.389, 15.333], [9.938, 7.243, 15.925], [6.182, 4.125, 14.494], [0.02, 7.224, 12.5], [6.83, 5.051, 17.587]]}, "run_times": ["melt and quench of 2 cells with the learned potential PET-MAD, 64 runs (168 atoms): 2,238 to 5,325 s each on 4 vCPUs (AMD EPYC, Intel Xeon).", "r²SCAN relaxation, 127 runs (168 atoms): 553 to 5,381 s each on 16 vCPUs (AMD EPYC, Intel Xeon).", "HSE06 single point, 4 runs (168 atoms): 785 to 1,457 s each on 16 vCPUs (AMD EPYC, Intel Xeon)."]}